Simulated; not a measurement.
{"formula": "TaGa", "space_group": "Cmcm", "property": "orbital make-up of the electronic states", "method": {"name": "r²SCAN, with Löwdin's projections of the states", "program": "our DFT code", "known_error": "In our tests on 61 crystals, our DFT code and VASP agreed within 0.05 eV on a centre and 1 point on a share nine times in ten, but another choice of orbitals often changes a share by 10 to 60% of itself, and typically moves a centre by 0.1 eV, or by 0.3 for an early metal's d and 0.7 for a metal's p."}, "notes": ["Our DFT code projects the states on free atoms' orbitals, made orthogonal by Löwdin's method, and our own script averages over energy, so counts and shares are approximate.", "A shell's centre is the mean energy of the middle 80% of its filled states, over all its element's atoms, and its marks are the means around their 10% and 90% points. Its count includes its share of the bonds, so a formally empty shell has one too.", "Energies are from the Fermi level, and states are counted down to −17 eV. A shell may have gaps between its marks, so its centre is a mean and needn't be a level. Weight in a distant band can pull a mark far out, and the centre too.", "Densities of states are of both spins, and are converged to about 5%, except beside narrow peaks and in dips. Those at the Fermi level are averaged over about 0.1 eV, so beside a steep edge they take in its tail.", "The rest of the states lies in shells that aren't named, such as most elements' outer s, or in no orbital, as between the atoms. Most metals' empty p shells aren't projected on, so their neighbours' counts and shares take in part of that weight.", "These states are calculated without spin–orbit coupling, which would split Ta 5d."], "values": {"filled_shells": {"Ta 5d": {"electrons_per_atom": 4.1, "centre_eV": -2.54, "lower_mark_eV": -6.1, "upper_mark_eV": -0.8}, "Ga 4s": {"electrons_per_atom": 1.0, "centre_eV": -8.02, "lower_mark_eV": -10.8, "upper_mark_eV": -4.2}, "Ga 4p": {"electrons_per_atom": 2.4, "centre_eV": -4.03, "lower_mark_eV": -8.5, "upper_mark_eV": -1.8}}, "states_at_the_fermi_level_per_eV_per_atom": 0.21, "mean_states_per_eV_per_atom_in_ranges_from_the_fermi_level": {"−1.5 to 0 eV": 0.38, "−0.3 to 0 eV": 0.2, "0 to 0.3 eV": 0.22, "0 to 1.5 eV": 0.43}, "shares_at_the_fermi_level_percent": {"Ta 5d": 87, "Ga 4p": 9, "Ga 4s": 1, "the rest": 3}, "states_at_the_fermi_level_per_eV_per_atom_of_its_element": {"Ta 5d": 0.37, "Ga 4s": 0.004, "Ga 4p": 0.04}}, "structure": {"cell": {"a": 3.502, "b": 9.892, "c": 3.735}, "sites": [["Ta", "4c", 0, 0.1579, 0.25], ["Ga", "4c", 0, 0.4223, 0.25]], "relaxed_in": "r²SCAN", "starting_structure": "a calculated one from the Alexandria database"}, "ground_state": {"method": "r²SCAN", "program": "our DFT code", "energy_above_hull_meV_per_atom": 52, "magnetic_order": "none"}, "notes_on_the_results": {"notes": ["Within 1.5 eV of the Fermi level the density of states, per eV and atom and averaged over about 0.1 eV, is highest (0.61) at the lower end of that range. Within 1.5 eV of the Fermi level it is lowest (0.19) at −0.20 eV."]}, "run_times": {"this_property": ["Our DFT code, r²SCAN single point with density of states (4 atoms, 1,210 k-points, 7,200-point k-mesh for the density of states): 13 s on 16 vCPUs (AMD EPYC)."]}}